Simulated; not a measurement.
{"formula": "RhPd2Cu9", "space_group": "P4/mmm", "property": "electric field gradients and quadrupole couplings", "method": {"name": "r²SCAN", "program": "our DFT code", "known_error": "In our tests on 74 crystals, 83 quadrupole couplings of various elements lay typically 10% from the measured ones, and within 25% four times in five, though small ones can be far off."}, "notes": ["The gradients are for atoms at rest. Vzz is the tensor's principal value of largest size. A coupling is the size of eQVzz/h, for the isotope's tabulated quadrupole moment Q (Stone, IAEA, INDC(NDS)-0833, 2021). A site's number counts its element's sites in the structure's order.", "The gradient at Pd is what is left of large parts that cancel. In our repeats of gradients over 0.3 × 10²¹ V/m² that passed our other checks, our DFT code's and VASP's sizes differed by over a quarter at 3 of 36 sites of Pd and 12 of 55 of Pt."], "caution": "Some of these results are doubtful; see the notes after them.", "structure": {"cell": {"a": 3.658, "c": 11.034}, "sites": [["Rh", "1a", 0, 0, 0], ["Pd", "2g", 0, 0, 0.3328], ["Cu", "1c", 0.5, 0.5, 0], ["Cu", "2e", 0, 0.5, 0.5], ["Cu", "2h", 0.5, 0.5, 0.3328], ["Cu", "4i", 0, 0.5, 0.165]], "relaxed_in": "r²SCAN", "starting_structure": "a calculated one from the Alexandria database"}, "values": {"sites": {"Rh": {"Vzz_1e21_V_per_m2": -2.25, "asymmetry": 0.0}, "Pd": {"Vzz_1e21_V_per_m2": 0.12, "asymmetry": 0.0, "isotope": "105Pd", "quadrupole_coupling_size_MHz": 1.93, "highest_NQR_line_MHz": 0.58}, "Cu1": {"Vzz_1e21_V_per_m2": 1.6, "asymmetry": 0.0, "Vzz_axis": "along c", "isotope": "63Cu", "quadrupole_coupling_size_MHz": 8.54, "highest_NQR_line_MHz": 4.27}, "Cu2": {"Vzz_1e21_V_per_m2": 2.64, "asymmetry": 0.02, "Vzz_axis": "at right angles to c", "isotope": "63Cu", "quadrupole_coupling_size_MHz": 14.0, "highest_NQR_line_MHz": 7.02}, "Cu3": {"Vzz_1e21_V_per_m2": 2.68, "asymmetry": 0.0, "Vzz_axis": "along c", "isotope": "63Cu", "quadrupole_coupling_size_MHz": 14.2, "highest_NQR_line_MHz": 7.12}, "Cu4": {"Vzz_1e21_V_per_m2": 2.77, "asymmetry": 0.05, "Vzz_axis": "at right angles to c", "isotope": "63Cu", "quadrupole_coupling_size_MHz": 14.7, "highest_NQR_line_MHz": 7.36}}}, "ground_state": {"method": "r²SCAN", "program": "our DFT code", "energy_above_hull_meV_per_atom": 18, "magnetic_order": "none"}, "notes_on_the_results": {"notes": ["At Cu1, a coarser mesh of k-points changes the gradient by 6%.", "By Löwdin's projections, Cu2's d orbitals hold 9.80 electrons, and dxy + dx²−y² − (dxz + dyz)/2 − dz² is 0.00, with z along the axis of Vzz; Cu3's d orbitals hold 9.79 electrons, and dxy + dx²−y² − (dxz + dyz)/2 − dz² is 0.00, with z along the axis of Vzz; Cu4's d orbitals hold 9.78 electrons, and dxy + dx²−y² − (dxz + dyz)/2 − dz² is −0.01, with z along the axis of Vzz. These counts move charge from anions to cations, so they compare only between sites with like neighbours, and to about 0.03 electron. A positive imbalance makes Vzz more positive, but uneven p orbitals, which aren't counted, often outweigh it.", "At Rh and Pd, a coarser mesh of k-points may change the gradient by up to a quarter, or by 0.04 × 10²¹ V/m² where it is small."]}, "run_times": {"this_property": ["Our DFT code, r²SCAN single point with electric field gradients (12 atoms, 1,152 k-points): 18 s on 16 vCPUs (AMD EPYC).", "Our DFT code, r²SCAN single point with electric field gradients (12 atoms, 588 k-points): 39 s on 4 vCPUs (AMD EPYC).", "Our DFT code, r²SCAN single point (12 atoms, 588 k-points): 38 s on 4 vCPUs (AMD EPYC).", "Together these used 9.9 vCPU-minutes."]}}